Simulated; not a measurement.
{"formula": "Ba2InGaO5", "space_group": "Imma", "property": "point defect", "of": {"defect": "Co on Ga's site"}, "method": {"name": "HSE06 supercell at one k-point, with the atoms held where r²SCAN left them after a search in PBEsol, and corrected for its size", "program": "VASP 6.6.1, with our DFT code for the band gap and the permittivities, and pydefect 0.10.1 for the correction", "known_error": "Twelve levels of V to Ni in five semiconductors, none an oxide or halide, lay 0.2 eV too near the valence band on average and up to 0.75."}, "notes": ["Charges from +2 to −2 were calculated, in a supercell of 90 atoms whose images lie 12.2 Å apart. There, at one mean-value k-point, away from Γ, VASP relaxed 26 defect structures with PBEsol, and then, with r²SCAN, the best at each charge that the defect held. A relaxation stops, often at its first step in the second functional, once it is predicted to gain under 4 meV more in the first or 8 meV in the second, and that gain is counted. One that runs out of steps may have up to 50 meV left. The size correction (after Kumagai and Oba) uses a static permittivity of 14.2 to 20.0 by axis.", "VASP then ran HSE06 on four of the defect's structures and on the perfect cell, with the atoms held. Those are the states that were stable in r²SCAN or might become so, with any other spin that lay lowest in PBEsol but that neither of the two could hold, and the hybrid hasn't tested any other charge. The valence-band top is the perfect cell's highest level, moved by r²SCAN's step from its k-point to the true top, and the gap of 2.9 eV is HSE06's by our DFT code.", "Where Co has a partly filled d or f shell, its levels are less sure, since its structures and spins come from semilocal functionals, and a hybrid too can misplace such a shell.", "An electron that might trap itself beside it wasn't sought. Only the nearest neighbours are listed, so longer bonds may be left out.", "The remaining notes are on the crystal's structure and ground state.", "The gap of an oxide of Zn, Cd, In or tetravalent Sn in r²SCAN is often half the real one."], "caution": "Some of these results are doubtful; see the notes after them.", "structure": {"cell": {"a": 5.939, "b": 15.535, "c": 6.136}, "sites": [["Ba", "8h", 0, 0.1191, 0.5057], ["In", "4a", 0, 0, 0], ["Ga", "4e", 0, 0.25, 0.0651], ["O", "4c", 0.25, 0.25, 0.25], ["O", "8g", 0.25, 0.0113, 0.25], ["O", "8h", 0, 0.1459, 0.9296]], "relaxed_in": "r²SCAN", "starting_structure": "a calculated one from the Materials Project"}, "values": {"host_band_gap_eV": 2.91, "stable_charges": [1, 0, -1], "transition_levels": [{"charges": "+1/0", "above_valence_band_eV": 0.14, "below_conduction_band_eV": 2.77}, {"charges": "0/-1", "above_valence_band_eV": 1.83, "below_conduction_band_eV": 1.08}]}, "ground_state": {"method": "r²SCAN", "program": "our DFT code", "energy_above_hull_meV_per_atom": 0, "magnetic_order": "none"}, "notes_on_the_results": {"notes": ["As the Fermi level rises through the gap, the defect's charge goes from +1 to 0, then −1. (+1/0) lies 0.14 eV above the valence-band top and 2.77 eV below the conduction-band bottom. (0/−1) lies 1.83 eV above the valence-band top and 1.08 eV below the conduction-band bottom.", "Counting from the valence-band top, the study from r²SCAN's energies, in the same gap, has (+1/0) at 0.74 eV; (0/−1) at 2.21 eV.", "At a charge of 0, with four unpaired electrons and 78% of the atoms' spin on one Co, it has 4 O at 1.79 to 1.93 Å, where Ga had 4 O at 1.82 to 1.87 Å. At a charge of −1, with three unpaired electrons and 90% of the atoms' spin on one Co, it has 4 O at 1.90 to 1.99 Å, where Ga had 4 O at 1.82 to 1.87 Å. At a charge of +1, with five unpaired electrons and 66% of the atoms' spin on one Co, it has 4 O at 1.77 to 1.82 Å, where Ga had 4 O at 1.82 to 1.87 Å.", "In HSE06 some of the charge is in a band at a charge of −2, so that state is left out.", "HSE06 often makes so wide a gap too narrow, by a few tenths of an eV or, in the widest, by over 2 eV, so levels may lie further from one edge or both than is given, and one just inside the true gap may be missed.", "The remaining notes are on the crystal's structure and ground state.", "The crystal's relaxation began in space group Ima2 with 18 atoms in the primitive cell, and ended within 0.03 Å of the higher symmetry of space group Imma."]}, "run_times": {"this_property": ["Our DFT code, r²SCAN single point, 2 runs (18 atoms): 20 s (32 k-points) and 43 s (144 k-points) on 4 vCPUs (AMD EPYC).", "Our DFT code, HSE06 single point (18 atoms, 32 k-points): 62 s on 16 vCPUs (AMD EPYC).", "Our DFT code, r²SCAN single point with band energies (18 atoms, 64 k-points, bands at 4 k-points): 27 s on 4 vCPUs (AMD EPYC).", "Our DFT code, r²SCAN DFPT Γ-point phonons, permittivity and Born charges with their ground state (18 atoms, 64 k-points, further k-points of its own for the field's response): 2.1 min on 16 vCPUs (Intel Xeon).", "pydefect, finite-size charge corrections, 29 runs: 2 to 4 s each on 4 vCPUs (AMD EPYC), summing to 78 s.", "Its runs, timed or not, include those on the perfect crystal, and the semilocal search for the defect's structures."]}}